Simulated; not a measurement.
{"formula": "Mg2TeSe", "space_group": "Cm", "property": "phonon spectrum", "method": {"name": "harmonic phonons by finite displacements in r²SCAN+rVV10", "program": "The DFT code for the forces and phonopy 4.13 for the dynamical matrices, with our own scripts for the force constants, their interpolation and the sums", "known_error": "In our tests of r²SCAN on insulators without moments, the highest optical frequency at Γ, without any longitudinal shift, was typically 1.3% from the measured one (91 crystals) and the entropy at 298 K 1.2% (62), with nine in ten within about 6 and 4%, but one soft polar mode was 30% too low. Those tests had phonopy's usual interpolation, and not this one, which hasn't been tested against measurement. It's least sure for the softest sound waves, which it can make too stiff or too soft, and so for the displacements, above all in layers, chains or molecules."}, "notes": ["The force constants are from frozen waves at 6 distinct wavevectors, on a superlattice that is at least 8 Å across.", "The LO–TO splitting is from Born charges and ε∞ found by perturbation theory with r²SCAN.", "The optical frequencies at Γ are without the shift of the longitudinal modes.", "On a superlattice under 10 Å across the displacements may be off by 5% or more, since it has few of the long waves on which they rest.", "The sums over the modes are given whether or not the crystal survives to each temperature, and leave out anharmonicity and thermal expansion.", "An instability between the calculated wavevectors could be missed, as could a weak one to a uniform strain.", "The Debye temperature is that of a Debye spectrum with the same mean frequency, and can lie far from the usual one, which rests on the sound waves.", "Wavevectors q are in the reciprocal axes of the conventional cell.", "The values leave out spin–orbit coupling.", "The remaining notes are on the crystal's structure and ground state.", "The gap in r²SCAN+rVV10 is typically 20 to 30% too narrow, by our tests.", "With spin–orbit coupling a gap in r²SCAN+rVV10 is usually too narrow, so it needn't be nearer the real one than the gap without."], "structure": {"cell": {"a": 14.476, "b": 4.377, "c": 7.567, "beta": 100.3}, "sites": [["Mg", "2a", 0, 0, 0], ["Mg", "2a", 0.2345, 0, 0.7426], ["Mg", "2a", 0.4795, 0, 0.4596], ["Mg", "2a", 0.7451, 0, 0.2121], ["Te", "2a", 0.4294, 0, 0.7971], ["Te", "2a", 0.6741, 0, 0.5307], ["Se", "2a", 0.1814, 0, 0.0488], ["Se", "2a", 0.9257, 0, 0.2862]], "relaxed_in": "r²SCAN+rVV10", "starting_structure": "a calculated one from the Alexandria database"}, "values": {"has_imaginary_modes": false, "highest_frequency_cm-1": 322, "optical_frequencies_at_gamma_cm-1": [44, 46, 63, 68, 81, 86, 131, 136, 151, 241, 245, 246, 247, 253, 257, 260, 262, 270, 283, 289, 302], "highest_longitudinal_frequency_at_gamma_cm-1": 322, "frequencies_at_zone_boundary_cm-1": {"q = (1, 0, 0)": [34, 35, 36, 36, 48, 51, 66, 72, 99, 102, 145, 148, 240, 245, 249, 250, 253, 258, 260, 261, 294, 300, 309, 312], "q = (1, 0, 1/2)": [38, 46, 55, 56, 59, 66, 70, 74, 104, 115, 120, 130, 240, 245, 246, 248, 256, 258, 259, 265, 288, 294, 306, 316], "q = (0, 0, 1/2)": [40, 41, 45, 48, 58, 69, 80, 85, 94, 97, 130, 148, 243, 246, 248, 250, 255, 256, 258, 269, 273, 291, 304, 315], "q = (1/2, 1/2, 1/2)": [45, 46, 58, 62, 65, 69, 86, 90, 130, 136, 151, 155, 236, 242, 243, 248, 253, 259, 262, 269, 284, 288, 296, 307], "q = (1/2, 1/2, 0)": [53, 62, 68, 75, 77, 81, 90, 94, 122, 135, 141, 149, 238, 242, 244, 251, 254, 260, 262, 269, 274, 282, 291, 294]}, "dispersion_cm-1": {"(ζ, 0, 0)": {"ζ = 0": [0, 0, 0, 44, 46, 63, 68, 81, 86, 131, 136, 151, 242, 246, 247, 248, 257, 258, 260, 262, 283, 289, 301, 320], "ζ = 1/4*": [10, 11, 27, 44, 46, 61, 70, 75, 84, 131, 138, 149, 242, 246, 248, 249, 257, 258, 260, 261, 284, 291, 302, 319], "ζ = 1/2*": [20, 21, 42, 44, 51, 56, 65, 71, 79, 129, 142, 147, 241, 245, 248, 250, 256, 258, 260, 261, 288, 295, 305, 317], "ζ = 3/4*": [29, 29, 40, 40, 52, 52, 67, 72, 83, 118, 145, 147, 240, 245, 249, 250, 254, 258, 260, 261, 292, 298, 307, 314], "ζ = 1": [34, 35, 36, 36, 48, 51, 66, 72, 99, 102, 145, 148, 240, 245, 249, 250, 253, 258, 260, 261, 294, 300, 309, 312]}, "(0, ζ, 0)": {"ζ = 0": [0, 0, 0, 44, 46, 63, 68, 81, 86, 131, 136, 151, 241, 245, 247, 249, 253, 257, 262, 270, 283, 289, 302, 316], "ζ = 1/4*": [31, 48, 57, 64, 68, 76, 84, 98, 99, 131, 137, 147, 240, 242, 249, 252, 256, 260, 262, 270, 273, 282, 293, 306], "ζ = 1/2*": [50, 59, 64, 80, 81, 84, 89, 92, 120, 135, 142, 148, 238, 241, 245, 251, 254, 260, 263, 268, 274, 281, 291, 294], "ζ = 3/4*": [46, 47, 59, 60, 65, 71, 85, 94, 112, 114, 141, 143, 239, 244, 246, 251, 253, 259, 261, 266, 281, 288, 303, 304], "ζ = 1": [34, 35, 36, 36, 48, 51, 66, 72, 99, 102, 145, 148, 240, 245, 249, 250, 253, 258, 260, 261, 294, 300, 309, 312]}, "(0, 0, ζ)": {"ζ = 0": [0, 0, 0, 44, 46, 63, 68, 81, 86, 131, 136, 151, 242, 246, 247, 247, 256, 257, 260, 270, 283, 285, 301, 320], "ζ = 1/8*": [11, 12, 24, 45, 51, 62, 69, 75, 90, 127, 136, 151, 242, 246, 247, 247, 256, 257, 260, 270, 280, 288, 301, 319], "ζ = 1/4*": [23, 24, 46, 47, 61, 62, 68, 69, 95, 118, 135, 150, 243, 246, 247, 248, 256, 257, 259, 270, 277, 291, 300, 318], "ζ = 3/8*": [34, 34, 47, 55, 59, 68, 69, 78, 96, 106, 132, 148, 243, 246, 248, 249, 255, 256, 259, 269, 275, 291, 302, 316], "ζ = 1/2": [40, 41, 45, 48, 58, 69, 80, 85, 94, 97, 130, 148, 243, 246, 248, 250, 255, 256, 258, 269, 273, 291, 304, 315]}}, "density_of_states": {"bin_width_cm-1": 20, "percent_of_modes": [0, 3, 11, 13, 8, 3, 7, 5, 0, 0, 0, 3, 22, 11, 9, 5, 0]}, "mean_frequency_cm-1": 176, "mean_frequency_by_element_cm-1": {"Mg": 238, "Te": 96, "Se": 131}, "debye_temperature_of_the_mean_frequency_K": 337, "widest_gap_cm-1": 81, "branch_groups": [{"branches": 12, "range_cm-1": [0, 155], "kinetic_energy_percent": {"Te": 44, "Se": 41, "Mg": 15}}, {"branches": 12, "range_cm-1": [236, 322], "kinetic_energy_percent": {"Mg": 85}}], "zero_point_energy_meV_per_atom": 32.7, "vibrational_free_energy_meV_per_atom": {"50 K": 32, "100 K": 27, "200 K": 6, "298 K": -25, "600 K": -164, "1000 K": -407}, "vibrational_entropy_J_per_K_mol_atoms": {"50 K": 5.4, "100 K": 13.3, "200 K": 26.1, "298 K": 35.1, "600 K": 51.8, "1000 K": 64.4}, "isochoric_heat_capacity_J_per_K_mol_atoms": {"50 K": 8.2, "100 K": 15.0, "200 K": 21.3, "298 K": 23.2, "600 K": 24.5, "1000 K": 24.8}, "isochoric_specific_heat_at_298_K_J_per_g_K": 0.363, "mean_on_site_force_constant_N_per_m": {"Mg": 89, "Te": 100, "Se": 104}, "rms_displacement_along_one_axis_at_298_K_Å": {"Mg": 0.134, "Te": 0.127, "Se": 0.121}, "rms_displacement_along_one_axis_at_0_K_Å": {"Mg": 0.062, "Te": 0.044, "Se": 0.047}, "rms_displacement_by_axis_at_298_K_Å": {"Mg": {"a": 0.133, "b": 0.134, "c": 0.135}, "Te": {"a": 0.127, "b": 0.128, "c": 0.126}, "Se": {"a": 0.119, "b": 0.12, "c": 0.125}}}, "ground_state": {"method": "r²SCAN+rVV10", "program": "dft", "energy_above_hull_meV_per_atom": 26, "magnetic_order": "none"}, "notes_on_the_results": {"notes": ["For the interpolation, each force constant, apart from the dipoles' part, which is summed by Ewald's method, is shared among its pair's periodic images, with weights that fall as the seventh power of their distance, and the shares are then adjusted to meet Born and Huang's conditions of rotational invariance and zero stress. That leaves the modes at the superlattice's own wavevectors as they were calculated.", "The zone's boundary is listed only where a wave doubles the cell. The softest mode there has 60% of its kinetic energy on Te, 22% on Se and 18% on Mg, and moves the atoms mostly along c.", "The dispersion's lines are in the reciprocal axes of the conventional cell, and run from Γ up to the wave that doubles the primitive cell. A point with * is interpolated, which is least sure for the lowest branches, and can make a real mode imaginary, or an imaginary one real. At ζ = 0 the longitudinal modes have their shift for that direction. On a superlattice under 10 Å across, a low mode with * can be off by half or more, as one was in our test of HfVGe."]}, "run_times": {"this_property": ["r²SCAN+rVV10 single point, 33 runs (8 atoms, 72 k-points): 22 to 49 s each on 4 vCPUs (AMD EPYC), summing to 18 min.", "r²SCAN+rVV10 single point, 98 runs (16 atoms, 36 k-points): 10 to 28 s each on 16 vCPUs (AMD EPYC), summing to 26 min.", "r²SCAN DFPT permittivity and Born charges with their ground state (8 atoms, 72 k-points, further k-points of its own for the field's response): 25 s on 16 vCPUs (AMD EPYC).", "phonopy, phonon spectrum and thermal properties from given force constants (8 atoms): 4 s on 4 vCPUs (AMD EPYC).", "phonopy, phonon spectrum and thermal properties from given force constants (8 atoms): 13 s on 1 vCPU (Intel Xeon).", "phonopy, phonon density of states from given force constants (8 atoms): 5 s on 1 vCPU (Intel Xeon).", "phonopy, phonon dispersion from given force constants (8 atoms): 1 s on 1 vCPU (Intel Xeon).", "Together these used 8.2 vCPU-hours."]}}